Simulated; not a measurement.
{"formula": "CaRh3GaGe", "space_group": "P-6m2", "property": "orbital make-up of the electronic states", "method": {"name": "r²SCAN, with Löwdin's projections of the states", "program": "our DFT code", "known_error": "In our tests on 61 crystals, our DFT code and VASP agreed within 0.05 eV on a centre and 1 point on a share nine times in ten, but another choice of orbitals often changes a share by 10 to 60% of itself, and typically moves a centre by 0.1 eV, or by 0.3 for an early metal's d and 0.7 for a metal's p."}, "notes": ["Our DFT code projects the states on free atoms' orbitals, made orthogonal by Löwdin's method, and our own script averages over energy, so counts and shares are approximate.", "A shell's centre is the mean energy of the middle 80% of its filled states, over all its element's atoms, and its marks are the means around their 10% and 90% points. Its count includes its share of the bonds, so a formally empty shell has one too.", "Energies are from the Fermi level, and states are counted down to −12 eV, or −17 for Ga 4s, Ga 4p, Ge 4s and Ge 4p. A shell may have gaps between its marks, so its centre is a mean and needn't be a level. Weight in a distant band can pull a mark far out, and the centre too.", "Densities of states are of both spins, and are converged to about 5%, except beside narrow peaks and in dips. Those at the Fermi level are averaged over about 0.1 eV, so beside a steep edge they take in its tail.", "The rest of the states lies in shells that aren't named, such as most elements' outer s, or in no orbital, as between the atoms. Most metals' empty p shells aren't projected on, so their neighbours' counts and shares take in part of that weight.", "The empty d shell of Ca is projected on for the shares, and not for the counts.", "The d shell of Ca is wide enough to take in part of the neighbours' states, so its weight at the Fermi level can be too high."], "values": {"filled_shells": {"Rh 4d": {"electrons_per_atom": 8.5, "centre_eV": -2.31, "lower_mark_eV": -4.6, "upper_mark_eV": -0.8}, "Ga 4s": {"electrons_per_atom": 1.2, "centre_eV": -6.99, "lower_mark_eV": -8.2, "upper_mark_eV": -2.8}, "Ga 4p": {"electrons_per_atom": 2.2, "centre_eV": -3.21, "lower_mark_eV": -6.0, "upper_mark_eV": -0.7}, "Ge 4s": {"electrons_per_atom": 1.4, "centre_eV": -9.42, "lower_mark_eV": -10.4, "upper_mark_eV": -4.3}, "Ge 4p": {"electrons_per_atom": 2.7, "centre_eV": -3.89, "lower_mark_eV": -5.9, "upper_mark_eV": -1.1}}, "states_at_the_fermi_level_per_eV_per_atom": 0.46, "mean_states_per_eV_per_atom_in_ranges_from_the_fermi_level": {"−1.5 to 0 eV": 1.07, "−0.3 to 0 eV": 0.44, "0 to 0.3 eV": 0.44, "0 to 1.5 eV": 0.32}, "shares_at_the_fermi_level_percent": {"Rh 4d": 56, "Ge 4p": 13, "Ga 4p": 13, "Ca 3d": 6, "Ge 4s": 2, "Ga 4s": 1, "the rest": 9}, "states_at_the_fermi_level_per_eV_per_atom_of_its_element": {"Ca 3d": 0.16, "Rh 4d": 0.52, "Ga 4s": 0.04, "Ga 4p": 0.35, "Ge 4s": 0.043, "Ge 4p": 0.35}}, "structure": {"cell": {"a": 5.653, "c": 3.705}, "sites": [["Ca", "1a", 0, 0, 0], ["Rh", "3k", 0.5009, 0.4991, 0.5], ["Ga", "1c", "1/3", "2/3", 0], ["Ge", "1e", "2/3", "1/3", 0]], "relaxed_in": "r²SCAN", "starting_structure": "a calculated one from the Open Quantum Materials Database"}, "ground_state": {"method": "r²SCAN", "program": "our DFT code", "energy_above_hull_meV_per_atom": 4, "magnetic_order": "none"}, "notes_on_the_results": {"notes": ["Within 1.5 eV of the Fermi level the density of states, per eV and atom and averaged over about 0.1 eV, is highest (1.74) at −1.25 eV. It stays above half of that from −2.28 to −0.68 eV, which reaches beyond those 1.5 eV. Within 1.5 eV of the Fermi level it is lowest (0.18) at +0.95 eV."]}, "run_times": {"this_property": ["Our DFT code, r²SCAN single point with density of states, 2 runs (6 atoms, 490 k-points, 3,528-point k-mesh for the density of states): 51 to 62 s each on 4 vCPUs (AMD EPYC).", "Of these, the runs added for the analysis of the shells (methods run: r²SCAN) used 4.1 vCPU-minutes.", "Of these, the runs added for the analysis of the Fermi level (methods run: r²SCAN) used 3.4 vCPU-minutes.", "A calculation may also rest on runs that weren't added for it."]}}